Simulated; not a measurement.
{"formula": "AgAuCl2", "space_group": "C2/m", "property": "Mössbauer parameters", "of": {"nucleus": "197Au"}, "method": {"name": "r²SCAN+rVV10", "program": "dft", "known_error": "Those of linear gold(I) were 11 to 38% too small, and those of square-planar gold(III) up to 1.9 mm/s off, most of all where the measured one is near zero."}, "notes": ["Spin–orbit coupling is left out, which can move the gradients at and beside Au. In our tests it moved some heavy elements' by next to nothing, and Bi's in Bi₂Se₃ by over half.", "The remaining notes are on the crystal's structure and ground state.", "r²SCAN+rVV10 puts Cu's and Ag's filled d levels too high, so such a compound's gap is typically 1 to 2 eV too narrow, and can close."], "caution": "The crystal's structure or ground state is in some doubt; see the notes after the results.", "values": {"sites": {"Au": {"isomer_shift_mm_per_s": null, "quadrupole_splitting_mm_per_s": -3.89, "Vzz_1e21_V_per_m2": -36.6, "asymmetry": 0.06, "Vzz_axis": "towards a neighbouring Cl"}}}, "structure": {"cell": {"a": 9.888, "b": 3.783, "c": 4.939, "beta": 96.2}, "sites": [["Ag", "2a", 0, 0, 0], ["Au", "2d", 0, 0.5, 0.5], ["Cl", "4i", 0.3294, 0, 0.779]], "relaxed_in": "r²SCAN+rVV10", "starting_structure": "a calculated one from the Alexandria database"}, "ground_state": {"method": "r²SCAN+rVV10", "program": "dft", "energy_above_hull_meV_per_atom": 59, "magnetic_order": "none"}, "notes_on_the_results": {"notes": ["The parameters are for atoms at rest. Velocities are for the γ ray of 77.3 keV. The splitting has the sign of eQVzz, for the ground level's tabulated quadrupole moment Q of +547 mb (Stone, IAEA, INDC(NDS)-0833, 2021).", "At Au the isomer shift comes out as +0.61 mm/s.", "By Löwdin's projections in the DFT code, Au's d orbitals hold 9.68 electrons, and dxy + dx²−y² − (dxz + dyz)/2 − dz² is +0.27, with z along the axis of Vzz. These counts move charge from anions to cations, so they compare only between sites with like neighbours, and to about 0.03 electron. A positive imbalance makes Vzz more positive, but uneven p orbitals, which aren't counted, often outweigh it.", "The isomer shift is against a source in Pt, from the density at the nucleus by a straight line that is fitted to the measured shifts of 12 sites. It misses those by nearly a fifth of their range, so the shift isn't given as a value.", "The remaining notes are on the crystal's structure and ground state.", "The crystal's relaxation moved far from the starting structure."]}, "run_times": {"this_property": ["r²SCAN+rVV10 single point with electric field gradients (4 atoms, 480 k-points): 21 s on 4 vCPUs (Intel Xeon).", "r²SCAN+rVV10 single point (4 atoms, 480 k-points): 20 s on 4 vCPUs (Intel Xeon).", "Together these used 2.7 vCPU-minutes."]}}